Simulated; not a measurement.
{"formula": "CuSeO4·H2O", "space_group": "P-1", "property": "band gap and magnetic moments under pressure", "method": {"name": "r²SCAN, from cells of slightly less and more volume with the shape and atoms relaxed, at 0 K", "program": "dft", "known_error": "In our tests of r²SCAN on nine mostly stiff crystals without moments, the gap's dE/d ln V was on average 1.0 eV from the measured one and its dE/dP 7 meV per GPa, though a soft crystal's error per GPa can be many times that, and those tests say nothing of a magnet's slopes."}, "notes": ["The remaining notes are on the crystal's structure and ground state.", "r²SCAN can choose the wrong magnetic order, or give one to a crystal that really has none."], "caution": "The crystal's structure or ground state is in some doubt; see the notes after the results.", "structure": {"cell": {"a": 5.1, "b": 5.562, "c": 7.463, "alpha": 103.17, "beta": 106.22, "gamma": 98.03}, "sites": [["Cu", "1a", 0, 0, 0], ["Cu", "1h", 0.5, 0.5, 0.5], ["H", "2i", -0.0277, 0.3287, 0.3346], ["H", "2i", 0.0906, 0.522, 0.2331], ["Se", "2i", 0.4312, 0.1269, 0.7695], ["O", "2i", 0.1302, 0.3836, 0.2899], ["O", "2i", 0.2197, 0.8082, 0.1532], ["O", "2i", 0.3043, 0.8395, 0.6255], ["O", "2i", 0.3251, 0.1794, 0.9623], ["O", "2i", 0.3316, 0.3372, 0.6557]], "relaxed_in": "r²SCAN", "starting_structure": "a measured one from the Crystallography Open Database"}, "values": {"gap_slope_with_pressure_meV_per_GPa": -51.8, "gap_slope_with_log_volume_eV": 1.82, "least_direct_gap_slope_with_log_volume_eV": 1.92, "log_moment_slope_with_log_volume": 0.02, "hydrostatic_bulk_modulus_GPa": 35.1}, "ground_state": {"method": "r²SCAN", "program": "dft", "energy_above_hull_meV_per_atom": 0, "band_gap_eV": 1.49, "magnetic_order": "antiferromagnetic"}, "notes_on_the_results": {"notes": ["With 2% less and more volume (steps of 0.02 in ln V), and the shape and atoms relaxed, in the same magnetic order, the pressure changes by +0.77 and −0.64 GPa, which is a bulk modulus of 35.1 GPa. Each 1% of volume changes a by 0.23%, b by 0.27% and c by 0.36%, and the angles too.", "The r²SCAN gap changes by −41 meV when squeezed and by +32 meV when stretched, so dE/d ln V is 1.82 eV and dE/dP is −51.8 meV per GPa.", "The least direct gap changes by −43 meV when squeezed and by +34 meV when stretched, so its dE/d ln V is 1.92 eV and its dE/dP is −54.5 meV per GPa.", "The integral of the spin density's size, which is 0.12 μB per atom, changes by −0.04% when squeezed and by +0.04% when stretched, so d ln m/d ln V is 0.02.", "The remaining notes are on the crystal's structure and ground state.", "Without a U, the gap in r²SCAN of a compound with moments on an open d shell can be several times too narrow."]}, "run_times": {"this_property": ["r²SCAN relaxation in a fixed cell, 11 runs (36 atoms, 120 k-points, spin-polarised): from 61 s (4 steps) to 2.2 min (7 steps) on 16 vCPUs (AMD EPYC), summing to 17 min.", "r²SCAN single point with band energies, 3 runs (36 atoms, 120 k-points, spin-polarised): from 37 s (bands at 37 k-points) to 82 s (bands at 74 k-points) on 16 vCPUs (AMD EPYC), summing to 3.0 min.", "Together these used 5.4 vCPU-hours."]}}